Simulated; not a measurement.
{"formula": "Mn2HfSe4", "space_group": "P4_122", "property": "relaxed structure and formation energy", "method": {"name": "r²SCAN", "program": "dft", "known_error": "On compounds other than oxides and halides in our tests, it missed measured formation enthalpies by 0.06 eV per atom and volumes by 1.6% on average. Its competing phases and elements may have used any of our builds. Put on one zero, their energies agreed within 0.13 meV per atom in nine of ten, but about one magnetic run in fifty ended in another state."}, "notes": ["A learned potential took the relaxation's first steps, and DFT finished it. No distortion of lower symmetry was looked for, except any that an order of spins or orbitals brings, so the crystal may be unstable against one.", "The values with spin–orbit coupling rest on a further run, with no atom moved and the spins started along c. All the others leave it out.", "The hull is built from a list of measured and predicted phases of these elements, in the same method. Most of those were relaxed by a learned potential and then loosely by DFT, which in a few left the potential's cell as it was.", "In our tests the cohesive energies of 22 transition metals missed by 0.4 eV per atom on average, and a compound carries its elements' errors in proportion.", "A label such as Mn1 counts that element's sites, in the structure's order.", "Our list of phases has no other structure of this formula, so none was compared.", "r²SCAN can choose the wrong magnetic order, or give one to a crystal that really has none."], "caution": "Some of these results are doubtful; see the notes after them.", "values": {"formation_energy_eV_per_atom": -1.161, "energy_above_hull_meV_per_atom": 42, "cohesive_energy_eV_per_atom": 4.44, "band_gap_eV": 0.45, "gap_is_direct": false, "least_direct_gap_eV": 0.7, "density_g_per_cm3": 5.97, "volume_Å3_per_atom": 24.03, "magnetic_order": "ferrimagnetic", "kind_of_order_is_decided_in_this_method": true, "net_moment_μB_per_formula_unit": 0.0, "formation_energy_with_spin_orbit_eV_per_atom": -1.159, "band_gap_with_spin_orbit_eV": 0.45, "dimensions_of_bonding": 3, "is_polar": false, "nearest_neighbours_Å": {"Mn–Se": 2.5, "Hf–Se": 2.62}, "neighbours": {"Mn1": "6 Se (2 at 2.69, 2 at 2.70 and 2 at 2.73 Å) [MnSe₆ octahedron, angles 86 to 94°]", "Mn2": "4 Se (2 at 2.50 and 2 at 2.53 Å) [MnSe₄ tetrahedron]", "Hf": "6 Se (2 at 2.62, 2 at 2.68 and 2 at 2.73 Å) [HfSe₆ octahedron, angles 85 to 96°]", "Se1": "3 Mn (1 at 2.50, 1 at 2.69 and 1 at 2.70 Å) and 1 Hf at 2.62 Å", "Se2": "2 Mn at 2.53 and 2.73 Å and 2 Hf at 2.68 and 2.73 Å"}, "shortest_distances_of_other_pairs_Å": {"Mn–Hf": 3.86, "Mn–Mn": 3.88, "Hf–Hf": 3.99}, "lowest_mixture_of_other_formulas": [{"formula": "MnSe", "space_group": "F-43m", "share_of_atoms": 0.571, "formation_energy_eV_per_atom": -0.94, "structure_is_from": "the Materials Project"}, {"formula": "HfSe2", "space_group": "P-3m1", "share_of_atoms": 0.429, "formation_energy_eV_per_atom": -1.554, "structure_is_from": "the Materials Project"}], "energy_above_that_mixture_meV_per_atom": 42}, "structure": {"cell": {"a": 7.827, "c": 10.983}, "sites": [["Mn", "4a", 0, 0.2482, 0], ["Mn", "4c", 0.249, 0.249, 0.375], ["Hf", "4b", 0.5, 0.2378, 0], ["Se", "8d", 0.014, 0.2507, 0.7546], ["Se", "8d", 0.255, 0.4861, 0.9931]], "relaxed_in": "r²SCAN", "before_relaxation": {"source": "a calculated one from the Alexandria database", "space_group": "P4_122", "cell": {"a": 7.878, "c": 11.046}, "sites": [["Mn", "4a", 0, 0.2501, 0], ["Mn", "4c", 0.2478, 0.2478, 0.375], ["Hf", "4b", 0.5, 0.2397, 0], ["Se", "8d", 0.0161, 0.2508, 0.7554], ["Se", "8d", 0.2557, 0.4874, 0.9931]]}}, "notes_on_the_results": {"notes": ["Through its 6 Se, Mn1 shares edges with 2 Mn and 4 Hf, and corners with 6 Mn (Mn–Se–Mn 122 to 123°). Through its 4 Se, Mn2 shares corners with 6 Mn (Mn–Se–Mn 122 to 123°) and 6 Hf. Through its 6 Se, Hf shares edges with 4 Mn and 2 Hf, and corners with 6 Mn.", "The formation energy is relative to antiferromagnetic δ-Mn (lower in r²SCAN than its usual form), hcp Hf and trigonal Se.", "The MnSe in the mixture lies 40 meV per atom below its usual form, which is in space group Fm-3m (COD 1541251).", "The band gap runs from the top of the valence bands at Γ in the spin of the positive moments to the bottom of the conduction bands at Γ in the other. The least direct gap within one spin lies at Γ.", "Without a U, the gap in r²SCAN of a compound with moments on an open d shell can be several times too narrow."]}, "run_times": {"relaxation_and_ground_state": ["The learned potential PET-OMat, first guess at the structure, which DFT may not use (28 atoms): 9 s on 4 vCPUs (AMD EPYC).", "r²SCAN single point (28 atoms, 3×3×3 k-mesh, spin-polarised): 65 s on 4 vCPUs (Intel Xeon).", "r²SCAN single point, 31 runs (spin-polarised): from 21 s (28 atoms, 32 k-points, light settings) to 89 s (28 atoms, 36 k-points, light settings) on 16 vCPUs, summing to 22 min.", "r²SCAN relaxation, 2 runs (28 atoms, 36 k-points, spin-polarised, 5 steps): 69 to 86 s each on 16 vCPUs (Intel Xeon).", "r²SCAN single point with band energies, 3 runs (28 atoms, spin-polarised): from 66 s (36 k-points, bands at 13 k-points) to 2.9 min (64 k-points, bands at 64 k-points) on 16 vCPUs (Intel Xeon), summing to 6.1 min.", "r²SCAN+SOC single point with band energies (28 atoms, 36 k-points, bands at 13 k-points): 3.1 min on 16 vCPUs (Intel Xeon).", "Together these used 9.2 vCPU-hours."]}}